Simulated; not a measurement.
{"formula": "AlTiV2O6", "space_group": "R3", "property": "surface energy and band edges", "of": {"face": "(1 0 -1 1)", "terminations": ["O, with Al at 0.45 Å, O at 0.92 Å and V at 1.28 Å beneath it as cut", "O, with V at 0.35 Å and O at 0.62 Å beneath it as cut"]}, "method": {"name": "r²SCAN+U (U = 1.4 eV on Ti and 1 eV on V) on a slab", "program": "dft"}, "notes": ["The cut breaks 12.5 V–O (2.00 to 2.10 Å), 8.4 Al–O (1.85 to 2.02 Å) and 4.2 Ti–O (2.10 Å) bonds per nm², for the two new faces together.", "The slab's two sides differ, so its energy and stress are their means, and any pair of numbers is in the order of the terminations.", "With a U, the d or f electrons at a face may have several states, and no other was sought.", "The slab is bare and stoichiometric. A learned potential (PET-OMat) chose its cut.", "The remaining notes are on the crystal's structure and ground state.", "In our tests on oxides, the gap in r²SCAN with a U missed measured ones by 0.5 eV on average, and was about as often too wide as too narrow.", "r²SCAN+U can choose the wrong magnetic order, or give one to a crystal that really has none."], "caution": "Some of these results are doubtful; see the notes after them.", "structure": {"cell": {"a": 4.993, "c": 13.724}, "sites": [["Al", "3a", 0, 0, 0], ["Ti", "3a", 0, 0, 0.4981], ["V", "3a", 0, 0, 0.2028], ["V", "3a", 0, 0, 0.7001], ["O", "9b", 0.0129, 0.3776, 0.2695], ["O", "9b", 0.0207, 0.6492, 0.7636]], "relaxed_in": "r²SCAN+U (U = 1.4 eV on Ti and 1 eV on V)", "starting_structure": "a calculated one from the Alexandria database", "slab": {"atoms": 100, "thickness_A": 20.6, "surface_cell": {"a": 4.99, "b": 9.59, "gamma": 90.0}}}, "values": {"mean_surface_energy_J_per_m2": null, "ionisation_energy_eV": null, "electron_affinity_eV": null}, "ground_state": {"method": "r²SCAN+U", "program": "dft", "energy_above_hull_meV_per_atom": 46, "magnetic_order": "antiferromagnetic"}, "notes_on_the_results": {"notes": ["Those differ slightly, which adds to the error of any difference between the runs, and can by itself fail a check.", "As cut, the slab has an electric field inside, from a polar cut or from charge that passes between its sides, and it wasn't relaxed. Another termination of this face needn't have one. Such a field tilts a slab's levels, and makes its energy depend on its thickness. So its figures are unreliable, and none is given as a value."], "on_the_method": {"known_error": "None applies, since it gives no value."}}, "run_times": {"this_property": ["The learned potential PET-OMat, first guess at the structure, which DFT may not use (20 atoms): 10 s on 4 vCPUs (Intel Xeon).", "The learned potential PET-OMat, screening and relaxations of candidate slabs, 5 runs: from 54 s (at most 96 atoms, 1 face) to 8.2 min (at most 200 atoms, 8 faces) on 16 vCPUs (AMD EPYC), summing to 16 min.", "r²SCAN+U single point, 29 runs (spin-polarised): from 21 s (20 atoms, 180 k-points) to 46 min (60 atoms, 121 k-points, cell with vacuum) on 16 vCPUs, summing to 4.3 h.", "r²SCAN+U single point, with its SCF unconverged, 3 runs (spin-polarised, cell with vacuum): from 56 min (120 atoms, 12 k-points) to 3.0 h (100 atoms, 55 k-points) on 32 vCPUs, summing to 5.0 h.", "r²SCAN+U single point, out of memory, 3 runs (spin-polarised, cell with vacuum): from 13 s (120 atoms, 44 k-points) to 22 s (100 atoms, 55 k-points) on 32 vCPUs, summing to 51 s.", "r²SCAN+U single point, 3 runs (spin-polarised, cell with vacuum): from 30 min (120 atoms, 12 k-points) to 2.1 h (100 atoms, 55 k-points) on 32 vCPUs, summing to 3.3 h.", "r²SCAN+U single point (60 atoms, 36 k-points, spin-polarised, cell with vacuum): 24 min on 16 vCPUs (Intel Xeon).", "r²SCAN+U relaxation in a fixed cell, 15 runs (spin-polarised): from 54 s (20 atoms, 162 k-points, 6 steps) to 31 min (120 atoms, 10 k-points, cell with vacuum, 18 steps) on 16 vCPUs, summing to 2.5 h.", "r²SCAN+U relaxation in a fixed cell (40 atoms, 25 k-points, spin-polarised, cell with vacuum, 7 steps): 21 min on 16 vCPUs (Intel Xeon).", "HSE06 single point with band energies (20 atoms, 49 k-points, bands at 1 k-point, spin-polarised): 38 s on 16 vCPUs (Intel Xeon).", "r²SCAN+U single point with band energies (20 atoms, 49 k-points, bands at 1 k-point, spin-polarised): 27 s on 4 vCPUs (Intel Xeon).", "r²SCAN+U single point with band energies, 2 runs (spin-polarised): 9 s (20 atoms, 108 k-points, bands at 1 k-point) and 13 min (120 atoms, 12 k-points, bands at 22 k-points, cell with vacuum) on 16 vCPUs (Intel Xeon).", "HSE06 single point (40 atoms, 25 k-points, spin-polarised, cell with vacuum): 18 h on 16 vCPUs (Intel Xeon).", "HSE06 single point (80 atoms, 8 k-points, spin-polarised, cell with vacuum): 3.2 h on 32 vCPUs (Intel Xeon).", "HSE06 single point, unfinished (60 atoms, 15 k-points, spin-polarised, cell with vacuum): 10 h on 16 vCPUs (Intel Xeon).", "Together these used 939 vCPU-hours.", "These runs were for 7 cuts of its faces together."]}}